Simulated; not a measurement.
{"formula": "BiCu2O2(AsO4)", "space_group": "Pnma", "property": "phonon spectrum", "method": {"name": "harmonic phonons by finite displacements in r²SCAN", "program": "The DFT code for the forces and phonopy 4.13 for the interpolation, with our own scripts for the force constants and sums", "known_error": "In our tests of r²SCAN on magnetic insulators, mostly with a U, the highest optical frequency at Γ, without any longitudinal shift, was typically 1% from the measured one and at worst 35% (17 crystals), and the entropy, which lacks the spins' part, up to 22% too low (4)."}, "notes": ["The force constants are from frozen waves at 8 distinct wavevectors, on a superlattice that is at least 10 Å across.", "Its magnetic state has less symmetry than its space group, as has any distortion that comes with it, which can split modes, and where it makes two kinds of one named point, the softer is listed.", "The LO–TO splitting is from Born charges and ε∞ found by perturbation theory with PBEsol+U, on the crystal as relaxed in PBEsol+U, with a U of 7 eV on Cu, so the longitudinal modes and the highest frequency are less sure than the rest.", "The optical frequencies at Γ are without the shift of the longitudinal modes.", "The sums over the modes are given whether or not the crystal survives to each temperature, and leave out anharmonicity, thermal expansion and the spins' part.", "An instability between the calculated wavevectors could be missed, as could a weak one to a uniform strain.", "The Debye temperature is that of a Debye spectrum with the same mean frequency, and can lie far from the usual one, which rests on the sound waves.", "The dispersion's lines are in the reciprocal axes of the conventional cell, and run from Γ up to the wave that doubles the primitive cell. A point with * is interpolated, which is least sure for the lowest branches, and can make a real mode imaginary. At ζ = 0 the longitudinal modes have their shift for that direction. The moments make some equivalent directions unlike. Each line is only one of those, and its indices don't say which. Only the lowest and the highest modes are listed, and … stands for the rest.", "Wavevectors q are in the reciprocal axes of the conventional cell.", "The vibrations are calculated without spin–orbit coupling, which can shift them with such heavy atoms.", "The remaining notes are on the crystal's structure and ground state.", "r²SCAN binds monovalent Cu in oxides too weakly against divalent Cu and the metal, by about 0.1 eV for each Cu atom in our test against measurement. So it makes Cu₂O unstable against CuO and Cu, though the real one is stable.", "r²SCAN can choose the wrong magnetic order, or give one to a crystal that really has none."], "caution": "The crystal's structure or ground state is in some doubt; see the notes after the results.", "values": {"has_imaginary_modes": false, "highest_frequency_cm-1": 896, "optical_frequencies_at_gamma_cm-1": [43, 57, 59, 61, 65, 78, 79, 80, 84, 90, 92, 94, 97, 101, 111, 112, 113, 114, 117, 122, 123, 123, 129, 131, 134, 141, 143, 146, 149, 151, 154, 168, 170, 170, 172, 181, 190, 192, 193, 199, 213, 215, 219, 237, 239, 242, 243, 243, 251, 253, 260, 260, 267, 269, 285, 286, 293, 293, 311, 328, 333, 334, 336, 337, 349, 350, 350, 365, 369, 372, 376, 378, 392, 407, 410, 411, 412, 414, 419, 430, 432, 450, 457, 458, 468, 481, 484, 493, 496, 497, 506, 508, 520, 523, 529, 532, 533, 606, 611, 615, 617, 707, 708, 708, 708, 791, 795, 795, 807, 830, 831, 837, 841, 842, 845, 859, 871], "highest_longitudinal_frequency_at_gamma_cm-1": 896, "frequencies_at_zone_boundary_cm-1": {"q = (1/2, 0, 0)": [28, 28, 34, 34, 50, 50, 61, 61, 81, 81, 86, 86, 88, 88, 92, 92, 107, 107, 109, 109, 117, 117, 122, 122, 130, 130, 131, 131, 147, 147, 148, 148, 151, 151, 168, 168, 179, 179, 180, 180, 193, 193, 213, 213, 217, 217, 233, 233, 247, 247, 249, 249, 254, 254, 263, 263, 276, 276, 287, 287, 309, 309, 329, 329, 330, 330, 346, 346, 354, 354, 368, 368, 371, 371, 386, 386, 408, 408, 412, 412, 423, 423, 432, 432, 463, 463, 471, 471, 480, 480, 496, 496, 500, 500, 521, 521, 524, 524, 540, 540, 608, 608, 616, 616, 707, 707, 708, 708, 795, 795, 806, 806, 831, 831, 842, 842, 844, 844, 872, 872], "q = (0, 0, 1/2)": [29, 29, 47, 47, 52, 52, 71, 71, 77, 77, 81, 81, 88, 88, 104, 104, 105, 105, 114, 114, 124, 124, 126, 126, 130, 130, 133, 133, 142, 142, 153, 153, 161, 161, 169, 169, 176, 176, 179, 179, 184, 184, 186, 186, 211, 211, 233, 233, 243, 243, 246, 246, 267, 267, 271, 271, 279, 279, 283, 283, 299, 299, 330, 330, 333, 333, 349, 349, 356, 356, 376, 376, 380, 380, 390, 390, 409, 409, 412, 412, 419, 419, 432, 432, 448, 448, 466, 466, 486, 486, 494, 494, 511, 511, 518, 518, 529, 529, 532, 532, 610, 610, 617, 617, 707, 707, 708, 708, 792, 792, 801, 801, 835, 835, 839, 839, 843, 843, 883, 883], "q = (1/2, 0, 1/2)": [31, 31, 38, 38, 59, 59, 67, 67, 79, 79, 85, 85, 96, 96, 100, 100, 104, 104, 108, 108, 126, 126, 127, 127, 130, 130, 131, 131, 146, 146, 148, 148, 164, 164, 165, 165, 175, 175, 177, 177, 186, 186, 191, 191, 209, 209, 237, 237, 238, 238, 245, 245, 272, 272, 274, 274, 275, 275, 278, 278, 303, 303, 327, 327, 329, 329, 355, 355, 356, 356, 371, 371, 386, 386, 391, 391, 403, 403, 412, 412, 427, 427, 436, 436, 442, 442, 462, 462, 489, 489, 492, 492, 516, 516, 517, 517, 525, 525, 533, 533, 611, 611, 616, 616, 707, 707, 708, 708, 792, 792, 801, 801, 836, 836, 839, 839, 841, 841, 884, 884], "q = (0, 1/2, 1/2)": [56, 57, 61, 61, 71, 72, 77, 77, 89, 90, 93, 93, 96, 97, 108, 108, 112, 112, 113, 114, 121, 122, 126, 126, 149, 150, 158, 158, 159, 159, 159, 160, 165, 166, 180, 181, 189, 191, 192, 192, 207, 208, 217, 219, 220, 221, 237, 237, 241, 241, 249, 249, 256, 259, 266, 266, 292, 294, 298, 298, 309, 310, 311, 311, 337, 340, 345, 345, 366, 371, 371, 372, 385, 389, 401, 403, 408, 408, 417, 417, 428, 434, 441, 446, 476, 476, 477, 479, 487, 493, 493, 495, 495, 500, 500, 509, 542, 543, 548, 548, 560, 560, 561, 562, 754, 756, 757, 757, 769, 772, 773, 779, 829, 829, 829, 829, 850, 851, 851, 851], "q = (1/2, 1/2, 1/2)": [59, 59, 59, 59, 74, 74, 75, 75, 89, 89, 89, 89, 104, 104, 105, 105, 115, 115, 115, 115, 120, 120, 121, 121, 153, 153, 154, 154, 159, 159, 160, 160, 174, 174, 175, 175, 187, 187, 189, 189, 213, 213, 215, 215, 227, 227, 228, 228, 246, 246, 247, 247, 261, 261, 262, 262, 294, 294, 296, 296, 311, 311, 313, 313, 341, 341, 342, 342, 369, 369, 371, 371, 389, 389, 392, 392, 416, 416, 417, 417, 434, 434, 441, 441, 475, 475, 477, 477, 490, 490, 493, 493, 498, 498, 507, 507, 545, 545, 545, 545, 561, 561, 561, 561, 754, 754, 757, 757, 771, 771, 776, 776, 829, 829, 829, 829, 850, 850, 851, 851], "q = (0, 1/2, 0)": [60, 60, 61, 61, 73, 73, 79, 79, 89, 89, 94, 94, 106, 106, 108, 108, 110, 110, 113, 113, 116, 116, 125, 125, 154, 154, 157, 157, 159, 159, 166, 166, 179, 179, 185, 185, 187, 187, 193, 193, 204, 204, 208, 208, 225, 225, 236, 236, 239, 239, 242, 242, 253, 253, 265, 265, 285, 285, 293, 293, 315, 315, 322, 322, 343, 343, 351, 351, 366, 366, 373, 373, 384, 384, 400, 400, 410, 410, 414, 414, 432, 432, 444, 444, 474, 474, 479, 479, 491, 491, 493, 493, 495, 495, 505, 505, 545, 545, 546, 546, 560, 560, 565, 565, 754, 754, 758, 758, 770, 770, 782, 782, 828, 828, 828, 828, 847, 847, 852, 852], "q = (1/2, 1/2, 0)": [62, 62, 62, 62, 73, 73, 73, 73, 94, 94, 94, 94, 104, 104, 104, 104, 113, 113, 113, 113, 120, 120, 120, 120, 157, 157, 158, 158, 162, 162, 162, 162, 179, 179, 180, 180, 191, 191, 192, 192, 207, 207, 207, 207, 228, 228, 229, 229, 240, 240, 240, 240, 260, 260, 262, 262, 287, 287, 290, 290, 319, 319, 320, 320, 349, 349, 350, 350, 360, 360, 367, 367, 390, 390, 393, 393, 414, 414, 416, 416, 438, 438, 439, 439, 475, 475, 478, 478, 490, 490, 491, 491, 497, 497, 505, 505, 545, 545, 546, 546, 562, 562, 562, 562, 754, 754, 756, 756, 775, 775, 778, 778, 828, 828, 828, 828, 849, 849, 850, 850]}, "dispersion_cm-1": {"(ζ, 0, 0)": {"ζ = 0": [0, 0, 0, 43, 58, 59, 61, 65, 79, 80, 84, 87, 90, 92, 94, 97, 101, "…", 841, 842, 845, 845, 871, 872], "ζ = 1/4*": [15, 18, 26, 39, 51, 60, 61, 62, 80, 81, 85, 88, 89, 90, 91, "…", 841, 842, 845, 845, 871, 872], "ζ = 1/2": [28, 28, 34, 34, 50, 50, 61, 61, 81, 81, 86, 86, 88, 88, 92, 92, 107, 107, 109, 109, 117, 117, 122, 122, 130, 130, 131, 131, 147, 147, "…", 806, 806, 831, 831, 841, 841, 844, 844, 872, 872]}, "(0, ζ, 0)": {"ζ = 0": [0, 0, 0, 43, 57, 59, 65, 78, 79, 80, 84, 90, 92, 93, 94, 97, 101, "…", 841, 842, 845, 859, 871], "ζ = 1/4*": [34, 34, 57, 62, 65, 73, 77, 79, 81, 87, 90, 91, 95, 101, 102, "…", 837, 842, 845, 854, 863], "ζ = 1/2": [60, 60, 61, 61, 73, 73, 79, 79, 89, 89, 94, 94, 106, 106, 108, 108, 110, 110, 113, 113, 116, 116, 125, 125, 154, 154, 157, 157, 159, 159, "…", 782, 782, 828, 828, 829, 829, 847, 847, 852, 852]}, "(0, 0, ζ)": {"ζ = 0": [0, 0, 0, 43, 57, 59, 61, 65, 79, 80, 82, 84, 90, 92, 94, 97, 103, "…", 842, 844, 845, 859, 896], "ζ = 1/4*": [18, 27, 36, 39, 51, 56, 68, 69, 79, 80, 83, 84, 85, 90, 94, "…", 840, 842, 844, 870, 892], "ζ = 1/2": [29, 29, 47, 47, 52, 52, 71, 71, 77, 77, 81, 81, 88, 88, 104, 104, 105, 105, 114, 114, 124, 124, 126, 126, 131, 131, 133, 133, 142, 142, "…", 801, 801, 835, 835, 839, 839, 843, 843, 883, 883]}}, "density_of_states": {"bin_width_cm-1": 50, "percent_of_modes": [2, 9, 12, 11, 8, 7, 6, 7, 7, 6, 7, 2, 1, 0, 3, 4, 5, 2]}, "mean_frequency_cm-1": 349, "mean_frequency_by_element_cm-1": {"Bi": 104, "Cu": 211, "As": 321, "O": 440}, "debye_temperature_of_the_mean_frequency_K": 669, "widest_gap_cm-1": 90, "branch_groups": [{"branches": 100, "range_cm-1": [0, 549], "kinetic_energy_percent": {"O": 54, "Cu": 24, "Bi": 12}}, {"branches": 4, "range_cm-1": [557, 617], "kinetic_energy_percent": {"O": 94}}, {"branches": 8, "range_cm-1": [707, 807], "kinetic_energy_percent": {"O": 88, "As": 12}}, {"branches": 8, "range_cm-1": [827, 896], "kinetic_energy_percent": {"O": 85, "As": 15}}], "zero_point_energy_meV_per_atom": 64.9, "vibrational_free_energy_meV_per_atom": {"50 K": 65, "100 K": 62, "200 K": 51, "298 K": 33, "600 K": -61, "1000 K": -240}, "vibrational_entropy_J_per_K_mol_atoms": {"50 K": 2.0, "100 K": 6.3, "200 K": 14.8, "298 K": 21.8, "600 K": 36.7, "1000 K": 48.9}, "isochoric_heat_capacity_J_per_K_mol_atoms": {"50 K": 3.9, "100 K": 9.0, "200 K": 15.6, "298 K": 19.2, "600 K": 23.1, "1000 K": 24.2}, "isochoric_specific_heat_at_298_K_J_per_g_K": 0.379, "mean_on_site_force_constant_N_per_m": {"Bi": 186, "Cu": 220, "As": 729, "O": 228}, "rms_displacement_along_one_axis_at_298_K_Å": {"Bi": 0.084, "Cu": 0.085, "As": 0.074, "O": 0.098}, "rms_displacement_along_one_axis_at_0_K_Å": {"Bi": 0.032, "Cu": 0.041, "As": 0.035, "O": 0.059}, "rms_displacement_by_axis_at_298_K_Å": {"Bi": {"a": 0.081, "b": 0.088, "c": 0.083}, "Cu": {"a": 0.089, "b": 0.071, "c": 0.093}, "As": {"a": 0.077, "b": 0.07, "c": 0.075}, "O": {"a": 0.1, "b": 0.096, "c": 0.098}}}, "structure": {"cell": {"a": 12.181, "b": 5.248, "c": 7.774}, "sites": [["Bi", "4c", 0.0572, 0.25, 0.148], ["Cu", "4c", 0.1328, 0.25, 0.7252], ["Cu", "4c", 0.3034, 0.25, 0.4589], ["As", "4c", 0.3732, 0.25, 0.9828], ["O", "4c", 0.3775, 0.25, 0.7681], ["O", "4c", 0.4979, 0.25, 0.0714], ["O", "8d", 0.0894, 0.502, 0.8921], ["O", "8d", 0.2001, 0.0064, 0.5617]], "relaxed_in": "r²SCAN", "starting_structure": "a calculated one from the Materials Project"}, "ground_state": {"method": "r²SCAN", "program": "dft", "energy_above_hull_meV_per_atom": 18, "magnetic_order": "antiferromagnetic"}, "notes_on_the_results": {"notes": ["The zone's boundary is listed only where a wave doubles the cell. The softest mode there has 54% of its kinetic energy on Bi, 21% on Cu, 14% on O and 11% on As, and moves the atoms mostly along b. Bi moves furthest.", "The forces are those of its calculated antiferromagnetic order at 0 K.", "The remaining notes are on the crystal's structure and ground state.", "In its magnetic order, a distortion shifts atoms by up to 0.02 Å, which is averaged out in the structure that is given.", "Without a U, the gap in r²SCAN of a compound with moments on an open d shell can be several times too narrow."]}, "run_times": {"this_property": ["r²SCAN single point, 273 runs (spin-polarised): from 2.0 min (80 atoms, 24 k-points) to 18 min (160 atoms, 12 k-points) on 16 vCPUs, summing to 31 h.", "PBEsol+U single point, 3 runs (80 atoms, spin-polarised): from 25 s (12 k-points) to 52 s (48 k-points) on 16 vCPUs (AMD EPYC), summing to 1.9 min.", "PBEsol+U search for the lowest filling of the orbitals (80 atoms, 4 k-points, spin-polarised, light settings): 90 s on 4 vCPUs (AMD EPYC).", "PBEsol+U relaxation (80 atoms, 12 k-points, spin-polarised, 7 steps): 53 s on 16 vCPUs (AMD EPYC).", "PBEsol+U single point with band energies, 2 runs (80 atoms, 48 k-points, spin-polarised): 61 s (bands at 5 k-points) and 3.0 min (bands at 55 k-points) on 16 vCPUs (AMD EPYC).", "PBEsol+U DFPT permittivity and Born charges with their ground state (80 atoms, 16 k-points, further k-points of its own for the field's response, spin-polarised): 5.8 min on 16 vCPUs (AMD EPYC).", "phonopy, phonon spectrum and thermal properties from given force constants (40 atoms): 10 s on 4 vCPUs (AMD EPYC).", "phonopy, phonon density of states from given force constants (40 atoms): 4 s on 4 vCPUs (AMD EPYC).", "phonopy, phonon dispersion from given force constants (40 atoms): 2 s on 4 vCPUs (AMD EPYC).", "Together these used 502 vCPU-hours."]}}